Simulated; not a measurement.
{"formula": "La2OSeF2", "space_group": "R-3m", "property": "point defect", "of": {"defect": "O vacancy"}, "method": {"name": "r²SCAN supercell at one k-point, searched from several starting structures in PBEsol, corrected for its size, and set against HSE06's band edges", "program": "VASP 6.6.1, with our DFT code for the band edges and the permittivity, and pydefect 0.10.1 for the correction", "known_error": "Seven anion vacancies' levels were 0.6 eV from measured ones on average; formation energies were 0.5 eV off for Schottky and Frenkel pairs, nearly all in halides, and a like calculation of neutral oxygen vacancies was 0.8 eV off."}, "notes": ["Charges from +2 to −2 were calculated, in a supercell of 84 atoms whose images lie 11.0 Å apart. There, at one mean-value k-point, away from Γ, VASP relaxed 14 defect structures with PBEsol, and then, with r²SCAN, the best at each charge that the defect held. A relaxation stops, often at its first step in the second functional, once it is predicted to gain under 4 meV more in the first or 8 meV in the second, and that gain is counted. One that runs out of steps may have up to 50 meV left. The size correction (after Kumagai and Oba) uses a static permittivity of 15.7 to 15.9 by axis.", "The remaining notes are on the crystal's structure and ground state.", "The gap in r²SCAN is typically 20 to 30% too narrow, by our tests."], "caution": "Some of these results are doubtful; see the notes after them.", "values": {"host_band_gap_eV": 3.76, "stable_charges": [2, 1, 0, -1, -2], "further_charges_may_be_stable": true, "transition_levels": [{"charges": "+2/+1", "above_valence_band_eV": 2.02, "below_conduction_band_eV": 1.75}, {"charges": "+1/0", "above_valence_band_eV": 3.0, "below_conduction_band_eV": 0.76}, {"charges": "0/-1", "above_valence_band_eV": 3.04, "below_conduction_band_eV": 0.72}, {"charges": "-1/-2", "above_valence_band_eV": 3.48, "below_conduction_band_eV": 0.28}], "formation_energy_with_fermi_level_at_valence_band_top_eV": {"+2": -3.73, "+1": -1.72, "0": 1.28, "-1": 4.32, "-2": 7.8}, "formation_energy_with_fermi_level_in_mid_gap_eV": 0.03, "growth_for_these_energies": {"favours_the_defect": "most", "chemical_potentials_from_elements_at_0_K_eV": {"O": -5.59}, "in_equilibrium_with": ["solid La₂SeF₄ (structure by analogy)", "solid La₂O₂Se from the Materials Project", "solid LaSe from the Materials Project", "solid LaOF from the Materials Project"]}, "opposite_growth": {"chemical_potentials_from_elements_at_0_K_eV": {"O": -2.82}, "in_equilibrium_with": ["solid La₂SeF₄ (structure by analogy)", "solid La₂O₂Se from the Materials Project", "solid LaOF from the Materials Project", "solid La₄O₄Se₃ from the Materials Project"], "adds_to_formation_energy_eV": 2.76}, "unpaired_electrons": {"+2": 0, "+1": 1, "0": 2, "-1": null, "-2": 2}, "capture_of_a_carrier": {"charge_before": 1, "captures": "hole", "zero_phonon_line_eV": 2.02, "relaxation_energy_eV": 0.71, "mean_phonon_energy_meV": 32, "huang_rhys_factor": 21.8, "classical_barrier_to_nonradiative_capture_eV": 0.61, "emission_peak_if_radiative_eV": 1.31, "emission_width_at_300_K_eV": 0.48}}, "structure": {"cell": {"a": 4.154, "c": 44.643}, "sites": [["La", "6c", 0, 0, 0.1332], ["La", "6c", 0, 0, 0.2934], ["O", "6c", 0, 0, 0.1862], ["Se", "6c", 0, 0, 0.4207], ["F", "6c", 0, 0, 0.0358], ["F", "6c", 0, 0, 0.348]], "relaxed_in": "r²SCAN", "starting_structure": "a calculated one from the Open Quantum Materials Database"}, "ground_state": {"method": "r²SCAN", "program": "our DFT code", "energy_above_hull_meV_per_atom": 16, "magnetic_order": "none"}, "notes_on_the_results": {"notes": ["Aligned by the mean electrostatic potential, HSE06's valence-band top lies 0.31 eV below r²SCAN's, and its conduction-band bottom 0.37 eV above r²SCAN's, whose gap is 3.08 eV with the supercell's settings. Unless it is said below, a deep level stays put while those edges move, so its depth changes by that edge's shift.", "At a charge of +2, its 4 nearest La (at first 2.37 to 2.48 Å away) move about 0.25 Å outwards. At a charge of +1, with one unpaired electron and 82% of the atoms' spin on four La, its 4 nearest La (at first 2.37 to 2.48 Å away) move about 0.15 Å outwards. At a charge of 0, with two unpaired electrons and 65% of the atoms' spin on four La, its 4 nearest La (at first 2.37 to 2.48 Å away) move about 0.1 Å outwards. At a charge of −1, with one unpaired electron and 44% of the atoms' spin on two La, its 4 nearest La (at first 2.37 to 2.48 Å away) move about 0.05 Å outwards. At a charge of −2, with two unpaired electrons and 47% of the atoms' spin on four La, its 4 nearest La (at first 2.37 to 2.48 Å away) move about 0.05 Å outwards.", "These energies put the crystal 2 meV per atom above its competing phases of other formulas, which is within the functional's error, so it is taken as level with them, which narrows the chemical potentials' range or fixes them.", "At a charge of +1 the defect can capture a hole from the valence-band top, which frees 2.02 eV. The atoms then move, by 3.1 amu^½ Å in mass-weighted distance, and give 0.71 eV to phonons, so the emission peaks at 1.31 eV. Of that relaxation, 0.24 eV is the correction for the cell's size, mostly for the ions' polarisation beyond it. The motion and its forces are only those within the cell. By the forces that set off that motion, the phonons' mean energy is 32 meV, and so the Huang–Rhys factor is 22. That makes the band 0.36 eV wide at half its height in the cold, and 0.48 eV at 300 K. The two states' parabolas cross 0.61 eV up, which is the classical barrier to capture without light. Any error in HSE06's gap passes into these energies. Stiff modes rule the phonons' mean energy, so the Huang–Rhys factor is a lower bound. The hole is taken from its band's edge, though by this method it first traps itself in this crystal, by perhaps 0.22 eV, which would lower the zero-phonon line by as much. In our tests in GaN, this method's emission peaks were 0.15 to 0.9 eV too low.", "The spin isn't settled, since with three unpaired electrons the charge of −1 lies only about 0.10 eV higher than with one. Much of the conduction-band bottom lies on La, whose 4f levels r²SCAN misplaces, so the defect's levels are less sure than usual. That near the conduction-band bottom, and at so high a charge, (−1/−2) may not lie in the gap at all, given the error of the correction for the cell's size.", "With the Fermi level at the valence-band top, F on O's site and a distant vacancy of F together cost 1.0 eV less, so there this vacancy may turn into such a pair.", "F₂ and O₂ are taken as no richer than at 1000 K and 1 bar, and all else is at 0 K. With the Fermi level less than 1.87 eV above the valence-band top its energy is below zero, so it would form until it had pushed the Fermi level back.", "The level (−1/−2) lies inside r²SCAN's own conduction band, and would leave the gap if it moved with that edge to HSE06's. The charge 0 is stable by only 0.02 eV, which is within this method's error, so it may not be stable at all. Each charge's spin was chosen at a k-point that splits degenerate levels, and in PBEsol unless another came close there, so a higher one may be the true one. HSE06 often makes so wide a gap too narrow, by a few tenths of an eV or, in the widest, by over 2 eV, so levels may lie further from one edge or both than is given, and one just inside the true gap may be missed. The edges' error also passes into the formation energies of charged states, and of those with a shallow or localised carrier.", "The remaining notes are on the crystal's structure and ground state.", "The crystal lies 16 meV per atom above another structure of this formula, one from OQMD in space group P6_3/m."]}, "run_times": {"this_property": ["Our DFT code, r²SCAN single point (12 atoms, 49 k-points): 5 s on 4 vCPUs (AMD EPYC).", "Our DFT code, HSE06 single point with band energies (12 atoms, 25 k-points, bands at 3 k-points): 45 s on 16 vCPUs (AMD EPYC).", "Our DFT code, r²SCAN single point with band energies (12 atoms, 100 k-points, bands at 4 k-points): 11 s on 4 vCPUs (AMD EPYC).", "Our DFT code, r²SCAN DFPT Γ-point phonons, permittivity and Born charges with their ground state (12 atoms, 49 k-points, further k-points of its own for the field's response): 29 s on 16 vCPUs (AMD EPYC).", "pydefect, finite-size charge corrections, 18 runs: 2 to 3 s each on 4 vCPUs (AMD EPYC), summing to 43 s.", "Its runs, timed or not, include those on the perfect crystal, and any on an element, but not those behind its hull of competing phases."]}}